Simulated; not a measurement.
{"formula": "Na7O2I3", "space_group": "I4/mmm", "property": "relaxed structure and formation energy", "method": {"name": "r²SCAN", "program": "dft", "known_error": "On oxides and halides in our tests, it missed measured formation enthalpies by 0.07 eV per atom and volumes by 1% on average. Its competing phases and elements may have used any of our builds. Put on one zero, their energies agreed within 0.13 meV per atom in nine of ten, but about one magnetic run in fifty ended in another state."}, "notes": ["A learned potential took the relaxation's first steps, and DFT finished it. No distortion of lower symmetry was looked for, except any that an order of spins or orbitals brings, so the crystal may be unstable against one.", "The values with spin–orbit coupling rest on a further run, with no atom moved. All the others leave it out.", "The hull is built from a list of measured and predicted phases of these elements, in the same method. Most of those were relaxed by a learned potential and then loosely by DFT, which in a few left the potential's cell as it was.", "A label such as Na1 counts that element's sites, in the structure's order.", "The formation energy is relative to bcc Na, O₂ molecules and solid I₂.", "Our list of phases has no other structure of this formula, so none was compared.", "The gap in r²SCAN is typically 20 to 30% too narrow, by our tests."], "structure": {"cell": {"a": 4.653, "c": 25.28}, "sites": [["Na", "2a", 0, 0, 0], ["Na", "4e", 0, 0, 0.1817], ["Na", "8g", 0, 0.5, 0.0929], ["O", "4e", 0, 0, 0.0921], ["I", "2b", 0, 0, 0.5], ["I", "4e", 0, 0, 0.3115]], "relaxed_in": "r²SCAN", "before_relaxation": {"source": "a calculated one, made by putting other elements into a structure from the Materials Project or the Crystallography Open Database and relaxing it with the learned potential PET-OMat", "space_group": "I4/mmm", "cell": {"a": 4.721, "c": 25.688}, "sites": [["Na", "2a", 0, 0, 0], ["Na", "4e", 0, 0, 0.1815], ["Na", "8g", 0, 0.5, 0.0932], ["O", "4e", 0, 0, 0.0922], ["I", "2b", 0, 0, 0.5], ["I", "4e", 0, 0, 0.3109]]}}, "values": {"formation_energy_eV_per_atom": -1.445, "energy_above_hull_meV_per_atom": 0, "cohesive_energy_eV_per_atom": 2.86, "band_gap_eV": 2.91, "gap_is_direct": true, "least_direct_gap_eV": 2.91, "density_g_per_cm3": 3.48, "volume_Å3_per_atom": 22.8, "magnetic_order": "none", "formation_energy_with_spin_orbit_eV_per_atom": -1.438, "band_gap_with_spin_orbit_eV": 2.88, "least_direct_gap_with_spin_orbit_eV": 2.88, "dimensions_of_bonding": 3, "is_polar": false, "nearest_neighbours_Å": {"Na–O": 2.26, "Na–I": 3.28}, "neighbours": {"Na1": "2 O at 2.33 Å (180° apart), 4 I at 3.29 Å and 8 Na at 3.31 Å [NaO₂I₄ octahedron]", "Na2": "1 O at 2.26 Å, 4 Na at 3.23 Å and 5 I (1 at 3.28 and 4 at 3.29 Å) [NaOI₅ octahedron]", "Na3": "2 O at 2.33 Å (179° apart), 8 Na (2 at 3.23, 4 at 3.29 and 2 at 3.31 Å) and 4 I (2 at 3.31 and 2 at 3.35 Å) [NaO₂I₄ octahedron]", "O": "6 Na (1 at 2.26 and 5 at 2.33 Å)", "I1": "12 Na (4 at 3.29 and 8 at 3.31 Å)", "I2": "9 Na (1 at 3.28, 4 at 3.29 and 4 at 3.35 Å)"}, "lowest_mixture_of_other_formulas": [{"formula": "Na4OI2", "space_group": "I4/mmm", "share_of_atoms": 0.583, "formation_energy_eV_per_atom": -1.457, "structure_is_from": "the Materials Project"}, {"formula": "Na3OI", "space_group": "Pm-3m", "share_of_atoms": 0.417, "formation_energy_eV_per_atom": -1.428, "structure_is_by_analogy": true}], "energy_above_that_mixture_meV_per_atom": 0}, "notes_on_the_results": {"notes": ["Through its 2 O and 4 I, Na1 shares faces with 8 Na, edges with 4 Na, and corners with 22 Na (Na–O/I–Na 120 to 180°). Through its 1 O and 5 I, Na2 shares faces with 4 Na, edges with 8 Na, and corners with 17 Na (Na–O/I–Na 117 to 180°). Through its 2 O and 4 I, Na3 shares faces with 8 Na, edges with 3 Na, and corners with 18 Na (Na–O/I–Na 117 to 180°).", "The relaxed crystal is itself among the listed phases, one from OQMD.", "No moments survive from a start with parallel spins.", "The band gap is direct, at Γ."]}, "run_times": {"relaxation_and_ground_state": ["The learned potential PET-MAD, first guess at the structure, which DFT may not use (12 atoms): 16 s on 4 vCPUs (AMD EPYC).", "r²SCAN single point, 3 runs (12 atoms): from 8 s (25 k-points) to 18 s (128 k-points) on 4 vCPUs (Intel Xeon), summing to 39 s.", "r²SCAN relaxation (12 atoms, 49 k-points, 4 steps): 14 s on 4 vCPUs (Intel Xeon).", "r²SCAN single point with band energies, 2 runs (12 atoms, 49 k-points): 10 s (bands at 3 k-points) and 22 s (bands at 49 k-points) on 4 vCPUs (Intel Xeon).", "r²SCAN+SOC single point with band energies (12 atoms, 25 k-points, bands at 8 k-points): 6 s on 16 vCPUs (AMD EPYC).", "Together these used 8.3 vCPU-minutes."]}}